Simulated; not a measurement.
{"formula": "BaMn2Fe4O11", "space_group": "Cc", "property": "refractive index and optical absorption", "method": {"name": "r²SCAN+U by independent particles, moved to HSE06's gap, without excitons, local fields, phonons or spin–orbit coupling", "program": "dft", "known_error": "We have no test on magnets, and in our tests on 54 other crystals with direct gaps over 1.2 eV, it missed the refractive index measured below the gap by 3% on average."}, "notes": ["In a magnet one shift for all transitions is crude, and those within an ion's own shell, which colour many such crystals, are missing.", "The onsets share the error of HSE06's gap. In our tests on 44 magnetic insulators of 3d metals, HSE06 missed the measured gap, mostly an edge of absorption, by 0.7 eV on average, and was usually too wide.", "The remaining notes are on the crystal's structure and ground state.", "In our tests on oxides, the gap in r²SCAN with a U missed measured ones by 0.5 eV on average, and was about as often too wide as too narrow.", "r²SCAN+U can choose the wrong magnetic order, or give one to a crystal that really has none."], "structure": {"cell": {"a": 5.809, "b": 10.02, "c": 13.482, "beta": 89.91}, "sites": [["Ba", "4a", -0.0014, 0.1654, 0.0003], ["Mn", "4a", 0.0003, 0.001, 0.7475], ["Mn", "4a", 0.248, 0.2488, 0.7475], ["Fe", "4a", 0.007, 0.4969, 0.8928], ["Fe", "4a", 0.2522, 0.2511, 0.2463], ["Fe", "4a", 0.4927, 0.0026, 0.6021], ["Fe", "4a", 0.4984, 0.333, 0.978], ["O", "4a", -0.0003, 0.3492, 0.4967], ["O", "4a", 0.011, 0.3241, 0.8255], ["O", "4a", 0.014, 0.1619, 0.6726], ["O", "4a", 0.2264, 0.4228, 1.0013], ["O", "4a", 0.2319, 0.0822, 0.17], ["O", "4a", 0.2343, 0.0881, 0.8237], ["O", "4a", 0.265, 0.4115, 0.6726], ["O", "4a", 0.2688, 0.4182, 0.326], ["O", "4a", 0.2731, 0.0772, 0.4927], ["O", "4a", 0.4888, 0.1747, 0.6706], ["O", "4a", 0.4883, 0.3365, 0.826]], "relaxed_in": "r²SCAN+U (U = 1.7 eV on Mn and 2.5 eV on Fe)", "starting_structure": "a calculated one from the Materials Project"}, "values": {"refractive_index_at_long_wavelengths": 2.39, "electronic_permittivity": 5.71, "refractive_index_at_589_nm": 2.55, "refractive_index_at_589_nm_by_polarisation": {"at 13° from c": 2.44, "at 13° from a": 2.6, "along b": 2.61}, "birefringence_at_long_wavelengths": 0.15, "birefringence_at_589_nm": 0.168, "abbe_number": null, "onset_of_direct_absorption_at_1_per_μm_eV": 2.78, "onset_above_band_gap_eV": 0.3, "onset_of_direct_absorption_at_10_per_μm_eV": 3.32, "direct_absorption_at_589_nm_per_μm": 0, "efficiency_of_an_ideal_solar_cell_0.5_μm_thick_by_direct_absorption_percent": 7.7}, "ground_state": {"method": "r²SCAN+U", "program": "dft", "energy_above_hull_meV_per_atom": 0, "magnetic_order": "ferrimagnetic"}, "notes_on_the_results": {"notes": ["Every transition is moved up by 0.99 eV, which makes the least direct gap 2.54 eV, as in HSE06. The band gap in HSE06 is 2.47 eV, and without phonons nothing is absorbed between the two.", "The transition across r²SCAN+U's least direct gap, at Γ, is forbidden or nearly so: its Kane energy 2|p|²/m is under 0.01 eV. The first transition at that point whose mean Kane energy is 1 eV or more lies 1.34 eV higher.", "Some polarisation reaches 1 per μm at 2.65 eV, and at 2.84 eV all of them do, a spread of 0.19 eV. The first polarisation lies along c and the last along a, 89° apart.", "Up to 10 eV, the mean ε₂, smoothed by 0.1 eV, has peaks of 6.6 at 4.2 eV and 7.9 at 5.6 eV.", "The mean index rises by 0.1716 from 656 to 486 nm, for an Abbe number of 9.1, which doesn't count, since the crystal absorbs at or near those wavelengths.", "Sunlight (AM1.5G) offers 6.6 mA/cm² above the band gap of 2.47 eV, of which a film 500 nm thick on a mirror, with no reflection at its front, absorbs 3.9 by direct transitions. With only the radiative loss of a perfect absorber with that gap, a film's efficiency would be 7.7%."]}, "run_times": {"this_property": ["HSE06 single point with band energies (36 atoms, 24 k-points, bands at 4 k-points, spin-polarised): 87 s on 32 vCPUs (AMD EPYC).", "r²SCAN+U single point with independent-particle optics (36 atoms, 120 k-points, 60-point k-mesh for the optics, 338 bands, k·p interpolation between the k-points, spin-polarised): 10 min on 16 vCPUs (Intel Xeon).", "r²SCAN+U single point with independent-particle optics (36 atoms, 120 k-points, 1 k-point for the optics, 118 empty bands, spin-polarised): 5.6 min on 16 vCPUs (Intel Xeon).", "Together these used 5.1 vCPU-hours."]}}